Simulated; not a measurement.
{"formula": "B3AsO6", "space_group": "C2", "property": "lattice thermal conductivity", "of": {"temperature_K": 600}, "method": {"name": "the phonons' Boltzmann equation with three-phonon, four-phonon and isotope scattering, and wave-like tunnelling between branches, on forces from r²SCAN", "program": "The DFT code, phono3py 4.13 and FourPhonon 1.3, with our own scripts for the force constants", "known_error": "In our tests near 300 K, some in PBEsol, crystals that were too anharmonic for this method or had imaginary modes came out at 0.3 to 4 times the measured value."}, "notes": ["The crystal is taken as perfectly ordered, and any mixing of its elements on one kind of site, as in a solid solution, would usually lower the conductivity, and greatly if their masses differ widely.", "An element's sites are numbered in the order in which the structure lists them.", "Wavevectors q are in the reciprocal axes of the conventional cell.", "The remaining notes are on the crystal's structure and ground state.", "The gap in r²SCAN is typically 20 to 30% too narrow, by our tests."], "caution": "Some of these results are doubtful; see the notes after them.", "structure": {"cell": {"a": 6.969, "b": 5.096, "c": 6.286, "beta": 105.82}, "sites": [["B", "2a", 0, 0, 0], ["B", "4c", 0.2457, 0.8395, 0.797], ["As", "2b", 0, 0.2132, 0.5], ["O", "4c", 0.0913, 0.1767, 0.1933], ["O", "4c", 0.1522, 0.8361, 0.9561], ["O", "4c", 0.1929, 0.9848, 0.6058]], "relaxed_in": "r²SCAN", "starting_structure": "a calculated one from the Alexandria database"}, "values": {"conductivity_W_per_m_K": null}, "ground_state": {"method": "r²SCAN", "program": "dft", "energy_above_hull_meV_per_atom": 8, "magnetic_order": "none"}, "notes_on_the_results": {"notes": ["The conductivity isn't settled, since the calculation gives its phonons a mean width of 12.1% of their frequencies, which is too wide for the method, whose limit is 8%. That width may be the method's error, since the crystal has stiff bonds, with phonons up to 1537 cm⁻¹, and where such bonds swing, as in a molecular ion, this method can overstate four-phonon scattering. Without four-phonon scattering, whose calculated rates are unsure once they are so high, the mean width would be 4.7%. The fitted force constants give no imaginary phonon.", "The solution itself came to 2.45 W/(m K), as a mean over directions. That and the figures below may be far off, and count as no values. In our tests, crystals that were too anharmonic mostly came out at 0.4 to 0.9 times their measured conductivities, but CuI at 4 times. The force constants were fitted to the forces in 142 randomly displaced supercells, with Born charges found by perturbation theory with r²SCAN.", "By direction, the solution came to 3.77 W/(m K) along a, 1.84 along b and 2.13 along c, and its principal values are 1.64, 1.84 and 3.87. The lowest lies 12° from the normal to a and b.", "The heat capacity is 3.10 MJ/(m³ K). In displacements as large as classical thermal motion's, the cubic forces are 17% of the harmonic ones. The strongest bonds set that figure, which says little of a loosely held atom. Over all the modes, most of which carry little heat, the phonons' widths are on average 12.1% of their frequencies, and would be 4.7% without four-phonon scattering. Four-phonon collisions make 31% of the scattering of those that carry the heat.", "Half of the heat is carried by phonons below 100 cm⁻¹, and nine tenths below 601, in a spectrum that reaches 1537 and whose widest gap runs from 982 to 1080. Half is carried by free paths of over 2.7 nm, in modes that hold 1.4% of the heat capacity. Half is carried by phonons that are faster than 4.1 km/s, and half by those that live longer than 0.49 ps. These medians follow whichever modes still carry the heat, so more scattering can raise them. Those figures are of the mean over directions. In the worst one, half of the heat is carried by modes that hold 0.63% of the heat capacity, and the carriers' velocities have a median component that way of 2.1 km/s, and their lifetimes a median of 0.63 ps. In the best, those are 0.87%, 3.8 km/s and 0.52 ps.", "By frequency, in steps of 100 cm⁻¹ from zero, the shares of the heat are 50, 6, 4, 5, 17, 8, 4 and 2%, with 3% above 800. By branch, counted from the lowest at each wavevector, the first 6 carry 23, 19, 9, 1, 2 and 1%, and the other 24 together 44%.", "These are the 8 modes with the largest shares of the heat on this mesh of 882 wavevectors, each with its number of equivalent wavevectors, its frequency, speed and lifetime, and their joint share: branch 2 at q = (1/7, 0, 0), ×2, 38 cm⁻¹, 5.0 km/s, 15 ps, 3.4%; branch 2 at q = (0, 1/9, 0), ×2, 33 cm⁻¹, 4.5 km/s, 14 ps, 2.8%; branch 2 at q = (1/7, 0, −1/7), ×2, 43 cm⁻¹, 4.5 km/s, 13 ps, 2.6%; branch 1 at q = (0, 1/9, 1/7), ×4, 35 cm⁻¹, 3.7 km/s, 10 ps, 2.4%; branch 1 at q = (1/7, 1/9, 0), ×4, 20 cm⁻¹, 3.4 km/s, 12 ps, 2.3%; branch 1 at q = (1/7, 0, −1/7), ×2, 40 cm⁻¹, 4.6 km/s, 9.2 ps, 1.9%; branch 2 at q = (1/7, 1/9, 0), ×4, 38 cm⁻¹, 4.1 km/s, 5.6 ps, 1.5%; branch 1 at q = (0, 0, 1/7), ×2, 22 cm⁻¹, 3.1 km/s, 14 ps, 1.4%. The modes nearest Γ also stand for the longer waves that the mesh misses, so their shares, and those of the lowest frequencies, depend on the mesh. The four-phonon rates are sampled at random, so the lifetime and share of a mode that is scattered mostly that way can be far off.", "It would be 51% higher without four-phonon scattering, 1% higher with one isotope of each element, and the same by relaxation times. Tunnelling between modes gives 34% of it, or 0.83 W/(m K), which is left out of the shares of the heat above. Our own correction for the longest sound waves, which phono3py's mesh samples poorly, gives 8% of the conductivity. In grains of 100 nm, whose walls scatter every phonon, it is 2.25 W/(m K), or 92% as much. That includes 0.83 W/(m K) of tunnelling, which was calculated again with the walls' scattering added to the modes' widths. Of the heat in those grains, tunnelling aside, half is carried below 188 cm⁻¹ and nine tenths below 632, and the lowest three branches carry 46%. With tunnelling, the conductivity within such a grain is 3.42 W/(m K) along a, 1.70 along b and 1.96 along c. Tunnelling isn't calculated again for the mean values without four-phonon scattering and with one isotope of each element, but is held at 0.83 W/(m K).", "By the fitted force constants, the lowest optical mode at Γ is 103 cm⁻¹, with 55% of its kinetic energy on As and 36% on O (22% on O1 and 12% on O2); and the lowest mode of the waves that double the cell, at the zone-boundary point q = (1, 0, 0), is 29 cm⁻¹, with 94% of its kinetic energy on O (92% on O3). Under 40 cm⁻¹ the fit can be off by tens of cm⁻¹, and can hide a weak instability. A mode can be low because its atoms are heavy, so these shares needn't show which atom is held most loosely.", "At 600 K its phonons are strongly damped. Heat then also shifts their frequencies, which is left out, and can change the value by a third or more. The widths and the four-phonon share may be too high, and the conductivity too low, since the crystal has stiff bonds, with phonons up to 1537 cm⁻¹, and where such bonds swing, as in a molecular ion, this method can overstate four-phonon scattering.", "A separate calculation of its harmonic spectrum, by frozen waves, found no imaginary mode at its own wavevectors."]}, "run_times": {"this_property": ["Drawing of randomly displaced supercells: 2 s on 4 vCPUs (AMD EPYC).", "r²SCAN single point, 144 runs: from 7 s (30 atoms, 2×2×2 k-mesh) to 19 s (50 atoms, 2×2×2 k-mesh) on 4 vCPUs (AMD EPYC), summing to 30 min.", "r²SCAN single point, 2 runs (50 atoms, 12 k-points): 7 to 9 s each on 16 vCPUs (AMD EPYC).", "r²SCAN DFPT permittivity and Born charges with their ground state (10 atoms, 96 k-points, further k-points of its own for the field's response): 8 s on 16 vCPUs (AMD EPYC).", "phono3py and FourPhonon, phonon Boltzmann transport with three-phonon scattering and randomly sampled four-phonon processes, after a fit of force constants to given forces (10 atoms, 882 three-phonon q-points): 5.1 min on 16 vCPUs (Intel Xeon).", "Together these used 3.4 vCPU-hours."]}}